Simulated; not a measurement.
{"formula": "CsLiUP2S8", "space_group": "R-3c", "property": "effective masses", "method": {"name": "r²SCAN+rVV10 without spin–orbit coupling or phonons, as the bare bands' conductivity masses, averaged over each edge's carriers at 300 K", "program": "The DFT code and BoltzTraP2 26.3.1"}, "notes": ["A carrier's mass is the harmonic mean over directions.", "The distance to the next band is the least at one k-point, among the states within 0.1 eV of the edge.", "The masses are averaged over magnetic domains.", "The moments are held in their order, which a real crystal may have lost at 300 K. Another order, even of nearly the same energy, can halve or double a heavy mass.", "Values are capped at 50 mₑ. A heavier mass is only rough, and the interpolation's noise can make it far too light.", "In reality an actinide's 5f bands are much changed by spin–orbit coupling and by correlation, which are left out, so the figures for any edge that is made of them are only a rough guide.", "Coordinates of k are in the reciprocal axes of the conventional cell.", "The remaining notes are on the crystal's structure and ground state.", "A partly filled 5f shell has several states in r²SCAN, and a calculation can end in one that is up to 0.1 eV per atom above the lowest, with another gap and another ranking of the magnetic orders.", "The ground state's moments on uranium are the spins alone, without the orbital moments that spin–orbit coupling brings. The real moments on uranium, and their order, may be quite different, or they may vanish.", "r²SCAN puts the filled 5f levels of uranium too high and the empty ones too low, so the real gap may be much wider than r²SCAN's.", "With spin–orbit coupling a gap in r²SCAN+rVV10 is usually too narrow, so it needn't be nearer the real one than the gap without.", "r²SCAN+rVV10 can choose the wrong magnetic order, or give one to a crystal that really has none."], "caution": "Some of these results are doubtful; see the notes after them.", "values": {"electron_mass_mₑ": "over 50", "electron_masses_by_direction_mₑ": {"in the ab plane": "over 50", "along c": "over 50"}, "electron_density_of_states_mass_mₑ": 18, "effective_density_of_conduction_states_at_300_K_per_cm3": 1.9e+21, "conduction_bottom_at": "zone-boundary point k = (0, 0.5, 1)", "distance_to_the_next_conduction_band_of_its_spin_eV": 0.0, "hole_mass_mₑ": "over 50", "hole_masses_by_direction_mₑ": {"in the ab plane": "over 50", "along c": 38}, "hole_density_of_states_mass_mₑ": 12, "effective_density_of_valence_states_at_300_K_per_cm3": 9.8e+20, "valence_top_at": "Γ", "distance_to_the_next_valence_band_of_its_spin_eV": 0.0}, "structure": {"cell": {"a": 15.242, "c": 28.972}, "sites": [["Cs", "6a", 0, 0, 0.25], ["Cs", "12c", 0, 0, 0.075], ["Li", "18e", 0.3677, 0, 0.25], ["U", "18e", 0.6649, 0, 0.25], ["P", "36f", 0.0401, 0.5122, 0.8372], ["S", "36f", 0.0003, 0.186, 0.1477], ["S", "36f", 0.0095, 0.4852, 0.906], ["S", "36f", 0.0058, 0.2497, 0.6632], ["S", "36f", 0.0878, 0.5159, 0.7019]], "relaxed_in": "r²SCAN+rVV10", "starting_structure": "a calculated one from the Materials Project"}, "ground_state": {"method": "r²SCAN+rVV10", "program": "dft", "energy_above_hull_meV_per_atom": 0, "magnetic_order": "antiferromagnetic", "kind_of_order_is_decided_in_this_method": false}, "notes_on_the_results": {"notes": ["The conduction band comes within 0.02 eV of its bottom at Γ too.", "Electrons, whose edge lies at the zone-boundary point k = (0, 0.5, 1): 900 mₑ in the ab plane and 690 along c, with a harmonic mean of 820. Their band comes within 0.02 eV of that edge at Γ, where the gap counts as direct. Their density-of-states mass, with all bands and valleys, is 18.1 mₑ. At the edge's own wavevector, the next band of its spin lies 0.02 eV higher. Among the states within 0.1 eV of the edge, that vertical distance falls to zero.", "Holes, whose edge lies at Γ: 90 mₑ in the ab plane and 38.1 along c, with a harmonic mean of 62. Their density-of-states mass, with all bands and valleys, is 11.5 mₑ. At the edge's own wavevector, the next band of its spin lies 0.04 eV lower. Among the states within 0.1 eV of the edge, that vertical distance falls to zero.", "HSE06 puts the valence top at zone-boundary point k = (0, 0.5, 1), so the holes' masses may differ from these.", "The gap of these bands, 0.97 eV, is well under HSE06's, 2.72, so their edges may be other states than the real ones, or have other shapes.", "A check of the slopes at some points suggests that the interpolation makes the electrons about 11% too heavy.", "A check of the slopes at some points suggests that the interpolation makes the holes about 9% too heavy.", "The remaining notes are on the crystal's structure and ground state.", "The magnetic order is undecided, since a search that included doubled cells couldn't be completed, and an order in one may lie lower. Within the cell too, the lowest states are too close to rank with confidence.", "Against the structure on which the magnetic orders were first compared, the lowest one's relaxation shifts atoms by up to 0.10 Å.", "The ground state's band edges weren't searched for again with spin–orbit coupling, so its gap with that may be too wide."], "on_the_method": {"known_error": "We have no test on magnets or on bands as narrow as its electrons' and holes', whose masses depend strongly on the functional, and whose real carriers often hop as small polarons."}}, "run_times": {"this_property": ["r²SCAN+rVV10 single point with band energies, 6 runs (78 atoms, 3×3×3 k-mesh, spin-polarised): from 3.7 min (bands at 16 k-points) to 43 min (bands at 160 k-points) on 16 vCPUs, summing to 2.0 h.", "BoltzTraP2, band interpolation and Boltzmann transport (78 atoms, 30 bands, 84 irreducible k-points): 5 s on 4 vCPUs (AMD EPYC).", "Together these used 32 vCPU-hours."]}}